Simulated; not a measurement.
{"formula": "Ti2Nb3Sn2", "space_group": "C2/m", "property": "electric field gradients and quadrupole couplings", "method": {"name": "r²SCAN", "program": "dft", "known_error": "In our tests on 74 crystals, 83 quadrupole couplings of various elements lay typically 10% from the measured ones, and within 25% four times in five, though small ones can be far off."}, "notes": ["The gradients are for atoms at rest. Vzz is the tensor's principal value of largest size. A coupling is the size of eQVzz/h, for the isotope's tabulated quadrupole moment Q (Stone, IAEA, INDC(NDS)-0833, 2021). A site's number counts its element's sites in the structure's order.", "Spin–orbit coupling is left out, which can move the gradients at and beside Sn. In our tests it moved some heavy elements' by next to nothing, and Bi's in Bi₂Se₃ by over half."], "caution": "Some of these results are doubtful; see the notes after them.", "values": {"sites": {"Ti": {"Vzz_1e21_V_per_m2": -1.51, "asymmetry": 0.16, "isotope": "49Ti", "quadrupole_coupling_size_MHz": 9.04, "highest_NQR_line_MHz": 1.93}, "Nb1": {"Vzz_1e21_V_per_m2": -10.1, "asymmetry": 0.36, "Vzz_axis": "at 41° to its shortest bond (to Nb)", "isotope": "93Nb", "quadrupole_coupling_size_MHz": 78.0, "highest_NQR_line_MHz": 12.9}, "Nb2": {"Vzz_1e21_V_per_m2": 4.55, "asymmetry": 0.05, "Vzz_axis": "at 42° to its shortest bond (to Nb)", "isotope": "93Nb", "quadrupole_coupling_size_MHz": 35.2, "highest_NQR_line_MHz": 5.86}, "Sn": {"Vzz_1e21_V_per_m2": -5.28, "asymmetry": 0.43}}}, "structure": {"cell": {"a": 10.036, "b": 3.566, "c": 7.324, "beta": 95.54}, "sites": [["Ti", "4i", 0.1441, 0, 0.4222], ["Nb", "2a", 0, 0, 0], ["Nb", "4i", 0.3004, 0, 0.8653], ["Sn", "4i", 0.4169, 0, 0.2817]], "relaxed_in": "r²SCAN", "starting_structure": "a calculated one from the Alexandria database"}, "ground_state": {"method": "r²SCAN", "program": "dft", "energy_above_hull_meV_per_atom": 65, "magnetic_order": "none"}, "notes_on_the_results": {"notes": ["By Löwdin's projections, Nb1's d orbitals hold 4.46 electrons, and dxy + dx²−y² − (dxz + dyz)/2 − dz² is −0.21, with z along the axis of Vzz; Nb2's d orbitals hold 4.40 electrons, and dxy + dx²−y² − (dxz + dyz)/2 − dz² is +0.11, with z along the axis of Vzz. These counts move charge from anions to cations, so they compare only between sites with like neighbours, and to about 0.03 electron. A positive imbalance makes Vzz more positive, but uneven p orbitals, which aren't counted, often outweigh it.", "At Ti and Sn, a coarser mesh of k-points may change the gradient by up to a quarter, or by 0.04 × 10²¹ V/m² where it is small."]}, "run_times": {"this_property": ["r²SCAN single point with electric field gradients, 2 runs (7 atoms): 18 s (1,620 k-points) and 31 s (3,072 k-points) on 16 vCPUs (AMD EPYC).", "r²SCAN single point (7 atoms, 750 k-points): 15 s on 16 vCPUs (AMD EPYC).", "Together these used 17 vCPU-minutes."]}}